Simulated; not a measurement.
{"formula": "Li3AgNp2Se6", "space_group": "C2/m", "property": "electric field gradients and quadrupole couplings", "method": {"name": "r²SCAN", "program": "dft", "known_error": "In our tests on 74 crystals, none a known magnet or with a U, 83 quadrupole couplings lay typically 10% from the measured ones, but small ones can be far off, and in four salts with nearly degenerate d orbitals Fe's Mössbauer splittings were mostly 1.6 to 3 times too large."}, "notes": ["The gradients are for atoms at rest. Vzz is the tensor's principal value of largest size. A coupling is the size of eQVzz/h, for the isotope's tabulated quadrupole moment Q (Stone, IAEA, INDC(NDS)-0833, 2021). A site's number counts its element's sites in the structure's order.", "Spin–orbit coupling is left out, which can move the gradients at and beside Np. In our tests it moved some heavy elements' by next to nothing, and Bi's in Bi₂Se₃ by over half.", "The gradients are those of the magnetic state, whose order, uneven filling of the orbitals or slight distortion can give a site a gradient or an asymmetry that the structure's symmetry forbids. Where it makes a site's atoms differ, the largest is given. An NQR line leaves out the hyperfine field of that order, which would split it.", "The remaining notes are on the crystal's structure and ground state.", "A partly filled 5f shell has several states in r²SCAN, and a calculation can end in one that is up to 0.1 eV per atom above the lowest, with another gap and another ranking of the magnetic orders.", "The ground state's moments on neptunium are the spins alone, without the orbital moments that spin–orbit coupling brings. The real moments on neptunium, and their order, may be quite different, or they may vanish.", "r²SCAN puts the filled 5f levels of neptunium too high and the empty ones too low, so the real gap may be much wider than r²SCAN's.", "r²SCAN can choose the wrong magnetic order, or give one to a crystal that really has none."], "caution": "The crystal's structure or ground state is in some doubt; see the notes after the results.", "values": {"sites": {"Li1": {"Vzz_1e21_V_per_m2": -0.062, "asymmetry": 0.21, "Vzz_axis": "towards a neighbouring Se", "isotope": "7Li", "quadrupole_coupling_size_MHz": 0.06, "highest_NQR_line_MHz": 0.03}, "Li2": {"Vzz_1e21_V_per_m2": 0.033, "asymmetry": 0.1, "Vzz_axis": "towards a neighbouring Se", "isotope": "7Li", "quadrupole_coupling_size_MHz": 0.032, "highest_NQR_line_MHz": 0.016}, "Ag": {"Vzz_1e21_V_per_m2": 1.26, "asymmetry": 0.51}, "Np": {"Vzz_1e21_V_per_m2": null}, "Se1": {"Vzz_1e21_V_per_m2": 3.92, "asymmetry": 0.2}, "Se2": {"Vzz_1e21_V_per_m2": 4.87, "asymmetry": 0.1}}}, "structure": {"cell": {"a": 7.02, "b": 12.125, "c": 6.91, "beta": 109.96}, "sites": [["Li", "2a", 0, 0, 0], ["Li", "4g", 0, 0.3357, 0], ["Ag", "2d", 0, 0.5, 0.5], ["Np", "4h", 0, 0.1667, 0.5], ["Se", "4i", 0.2389, 0, 0.7581], ["Se", "8j", 0.2426, 0.1727, 0.2475]], "relaxed_in": "r²SCAN", "starting_structure": "a calculated one from the Alexandria database"}, "ground_state": {"method": "r²SCAN", "program": "dft", "energy_above_hull_meV_per_atom": null, "magnetic_order": "antiferromagnetic", "kind_of_order_is_decided_in_this_method": false}, "notes_on_the_results": {"notes": ["In 10²¹ V/m², Vzz comes out as −2.87 (asymmetry 0.26) at Np. That isn't given as a value, since the f shell may be partly filled, and this calculation can't be relied on for which of its orbitals are filled.", "The remaining notes are on the crystal's structure and ground state.", "The magnetic order is undecided, since the lowest states are too close to rank with confidence.", "The gap depends on the order: in r²SCAN and on the same k-points, another state, with a net moment of 6.0 μB per formula unit, has a gap that is 0.09 eV narrower.", "The f electrons can settle in several states here, and a plain start needn't reach the lowest. So after a first relaxation and search of the magnetic orders, the DFT code searched for it, on coarse settings and with no symmetry imposed. The r²SCAN structure and order were then found again, starting from that search's orbitals. A lower state may still exist, as in a larger cell. The crystal isn't compared with competing phases, since their orbitals weren't searched in that way. The ground state wasn't run with spin–orbit coupling, since such a run can't be started from chosen orbitals here."]}, "run_times": {"this_property": ["r²SCAN single point with electric field gradients (24 atoms, 81 k-points, spin-polarised): 15 min on 4 vCPUs (Intel Xeon)."]}}